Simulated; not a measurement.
{"formula": "MgNiB4", "space_group": "Pbam", "property": "electric field gradients and quadrupole couplings", "method": {"name": "r²SCAN", "program": "our DFT code", "known_error": "In our tests on 74 crystals, 83 quadrupole couplings of various elements lay typically 10% from the measured ones, and within 25% four times in five, though small ones can be far off."}, "notes": ["The gradients are for atoms at rest. Vzz is the tensor's principal value of largest size. A coupling is the size of eQVzz/h, for the isotope's tabulated quadrupole moment Q (Stone, IAEA, INDC(NDS)-0833, 2021). A site's number counts its element's sites in the structure's order.", "The gradient at Ni is less sure than the known error says. In our repeats of gradients over 0.3 × 10²¹ V/m² that passed our other checks, our DFT code's and VASP's sizes differed by over a quarter at 17 of 48 sites of Ni and 12 of 44 of Ir, against 4% of all others."], "caution": "Some of these results are doubtful; see the notes after them.", "values": {"sites": {"Mg": {"Vzz_1e21_V_per_m2": 0.38, "asymmetry": 0.69, "isotope": "25Mg", "quadrupole_coupling_size_MHz": 1.85, "highest_NQR_line_MHz": 0.515}, "Ni": {"Vzz_1e21_V_per_m2": 4.88, "asymmetry": 0.53, "isotope": "61Ni", "quadrupole_coupling_size_MHz": 19.1, "highest_NQR_line_MHz": 9.99}, "B1": {"Vzz_1e21_V_per_m2": 1.59, "asymmetry": 0.13, "Vzz_axis": "along c", "isotope": "11B", "quadrupole_coupling_size_MHz": 1.56, "highest_NQR_line_MHz": 0.782}, "B2": {"Vzz_1e21_V_per_m2": 1.54, "asymmetry": 0.33, "Vzz_axis": "along c", "isotope": "11B", "quadrupole_coupling_size_MHz": 1.51, "highest_NQR_line_MHz": 0.77}, "B3": {"Vzz_1e21_V_per_m2": 1.65, "asymmetry": 0.42, "Vzz_axis": "along c", "isotope": "11B", "quadrupole_coupling_size_MHz": 1.62, "highest_NQR_line_MHz": 0.833}, "B4": {"Vzz_1e21_V_per_m2": 1.28, "asymmetry": 0.37, "Vzz_axis": "along c", "isotope": "11B", "quadrupole_coupling_size_MHz": 1.25, "highest_NQR_line_MHz": 0.64}}}, "structure": {"cell": {"a": 5.8, "b": 11.153, "c": 3.196}, "sites": [["Mg", "4g", 0.1272, 0.1512, 0], ["Ni", "4g", 0.1387, 0.4108, 0], ["B", "4h", 0.0136, 0.6948, 0.5], ["B", "4h", 0.1143, 0.5504, 0.5], ["B", "4h", 0.1372, 0.9706, 0.5], ["B", "4h", 0.2084, 0.8145, 0.5]], "relaxed_in": "r²SCAN", "starting_structure": "a calculated one from the Open Quantum Materials Database"}, "ground_state": {"method": "r²SCAN", "program": "our DFT code", "energy_above_hull_meV_per_atom": 61, "magnetic_order": "none"}, "notes_on_the_results": {"notes": ["By Löwdin's projections, B1's p orbital along the axis of Vzz holds 0.88 electrons, and the two across it 0.98 each on average; B2's p orbital along the axis of Vzz holds 0.88 electrons, and the two across it 0.95 each on average; B3's p orbital along the axis of Vzz holds 0.87 electrons, and the two across it 0.97 each on average. These counts move charge from anions to cations, so they compare only between sites with like neighbours, and to about 0.03 electron. In our tests an imbalance of under 0.2 electron followed the gradient poorly.", "At Mg and Ni, a coarser mesh of k-points may change the gradient by up to a quarter, or by 0.04 × 10²¹ V/m² where it is small."]}, "run_times": {"this_property": ["Our DFT code, r²SCAN single point with electric field gradients, 2 runs (24 atoms): 17 s (396 k-points) and 27 s (896 k-points) on 16 vCPUs (Intel Xeon).", "Our DFT code, r²SCAN single point (24 atoms, 396 k-points): 35 s on 16 vCPUs (Intel Xeon).", "Together these used 21 vCPU-minutes."]}}